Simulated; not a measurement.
{"formula": "BaPdGe3", "space_group": "I4mm", "property": "vacancy", "of": {"defect": "Ge vacancy", "site": ["Ge", "4b", 0, 0.5, 0.2465], "charge": 0}, "method": {"name": "r²SCAN supercell, relaxed in a fixed cell", "program": "dft", "known_error": "In 25 pure metals the vacancy's energy was 0.3 eV from the measured one on average and up to 1.1 eV off; no alloy or metallic compound was checked, and of magnetic compounds only two oxides, whose O vacancies were 0.3 and 0.9 eV too high."}, "notes": ["It is in a supercell of 50 atoms that repeats every 10.2 Å.", "In the compound the chemical potential of Ge is at most its element's, and wherever it is lower, the vacancy costs less by as much.", "An element's sites are numbered in the order in which the structure lists them."], "values": {"formation_energy_with_its_atom_put_in_its_element_eV": 0.96, "the_same_with_no_atom_moved_eV": 1.19, "element_as": "Ge (space group Fd-3m)", "change_of_net_moment_muB": 0.0}, "structure": {"cell": {"a": 4.574, "c": 10.424}, "sites": [["Ba", "2a", 0, 0, 0], ["Pd", "2a", 0, 0, 0.3529], ["Ge", "2a", 0, 0, 0.6038], ["Ge", "4b", 0, 0.5, 0.2465]], "relaxed_in": "r²SCAN", "starting_structure": "a calculated one from the Materials Project"}, "ground_state": {"method": "r²SCAN", "program": "dft", "energy_above_hull_meV_per_atom": 0, "magnetic_order": "none"}, "notes_on_the_results": {"notes": ["Of the sites that DFT relaxed, the cheapest is Ge2. The energy with no atom moved is rough, since it adds the gain by relaxing as found on the relaxation's coarser k-points.", "Relaxing moves the nearest atoms: 2 Pd by 0.17 Å outwards; 2 Ge by 0.06 Å outwards.", "The final run's finer k-points raised the vacancy's energy by 0.10 eV, which is included. A learned potential (PET-OMat) gave DFT its first guesses, and found no other low minimum by pushing the atoms around this vacancy. Also relaxed: Ge1, 0.36 eV higher (its largest move is Pd's 0.29 Å). That comparison is only on the relaxation's coarser k-points."]}, "run_times": {"this_property": ["The learned potential PET-OMat, relaxations of a supercell with a vacancy (49 atoms, 2 defect positions): 26 s on 16 vCPUs (AMD EPYC).", "r²SCAN relaxation in a fixed cell, 3 runs (3×3×3 k-mesh): from 2.3 min (50 atoms, 4 steps) to 2.5 min (49 atoms, 5 steps) on 16 vCPUs, summing to 7.2 min.", "r²SCAN single point, 8 runs: from 40 s (5 atoms, 1,500 k-points) to 3.9 min (49 atoms, 150 k-points) on 16 vCPUs, summing to 18 min.", "r²SCAN single point (5 atoms, 270 k-points): 25 s on 4 vCPUs (Intel Xeon).", "Together these used 6.9 vCPU-hours.", "Its runs, timed or not, include those on the perfect crystal, but not any shared ones behind its element's energy."]}}